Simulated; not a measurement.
{"formula": "LiInO2", "space_group": "I4_1/amd", "property": "vacancy", "of": {"defect": "Li vacancy", "charge": 0}, "method": {"name": "r²SCAN supercell, relaxed in a fixed cell", "program": "dft", "known_error": "In 25 pure metals the vacancy's energy was 0.3 eV from the measured one on average and up to 1.1 eV off, and five vacancies other than O's in compounds with a gap were 0.2 to 1.1 eV too low; no alloy or metallic compound was checked, and of magnetic compounds only two oxides, whose O vacancies were 0.3 and 0.9 eV too high."}, "notes": ["It is in a supercell of 96 atoms that repeats every 10.3 Å.", "In the compound the chemical potential of Li is at most its element's, and wherever it is lower, the vacancy costs less by as much.", "Only the neutral defect was calculated, though in a crystal with a gap a charged one may cost less.", "The remaining notes are on the crystal's structure and ground state.", "The gap in r²SCAN is typically 20 to 30% too narrow, by our tests."], "caution": "Some of these results are doubtful; see the notes after them.", "structure": {"origin_choice": 2, "cell": {"a": 4.325, "c": 9.319}, "sites": [["Li", "4a", 0, 0.75, 0.125], ["In", "4b", 0, 0.25, 0.375], ["O", "8e", 0, 0.25, 0.141]], "relaxed_in": "r²SCAN", "starting_structure": "a calculated one from the Materials Project"}, "values": {"formation_energy_with_its_atom_put_in_its_element_eV": 4.66, "the_same_with_no_atom_moved_eV": 5.38, "element_as": "bcc Li (space group Im-3m)", "change_of_net_moment_muB": null}, "ground_state": {"method": "r²SCAN", "program": "dft", "energy_above_hull_meV_per_atom": 0, "magnetic_order": "none"}, "notes_on_the_results": {"notes": ["Relaxing moves the nearest atoms: 6 O by 0.05 to 0.19 Å outwards.", "It has no moment in this cell, where both spins share an odd number of electrons equally, though a lone vacancy would have at least one unpaired. The crystal's gap in r²SCAN is 2.55 eV, and the vacancy leaves 1.0 holes in the valence band or near it. Electrons or holes crowd the band of so small a cell, and an estimate of that, 0.04 eV, has been taken off the energy.", "Many real oxides, nitrides and halides trap a hole on one or two anions beside a cation's vacancy, and a functional without exact exchange tends to spread it. So such a vacancy's empty levels may lie much deeper in the gap, and nothing here shows that it is a shallow acceptor.", "A learned potential (PET-OMat) gave DFT its first guess, and found no other low minimum by pushing the atoms around this vacancy."]}, "run_times": {"this_property": ["The learned potential PET-OMat, relaxations of a supercell with a vacancy (95 atoms, 1 defect position): 39 s on 16 vCPUs (Intel Xeon).", "r²SCAN relaxation in a fixed cell, 2 runs (8 k-points, 4 steps): 29 s (95 atoms) and 31 s (96 atoms) on 16 vCPUs (AMD EPYC).", "r²SCAN single point, 4 runs (95 atoms): from 20 s (8 k-points) to 45 s (8 k-points, spin-polarised) on 16 vCPUs (AMD EPYC), summing to 2.4 min.", "r²SCAN single point, 2 runs (8 atoms): 6 s (96 k-points) and 12 s (216 k-points) on 4 vCPUs (AMD EPYC).", "Together these used 66 vCPU-minutes.", "Its runs, timed or not, include those on the perfect crystal, but not any shared ones behind its element's energy."]}}